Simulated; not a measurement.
{"formula": "Mg4PtSn3", "space_group": "P4/mmm", "property": "plasma frequency and Fermi velocity", "method": {"name": "r²SCAN", "program": "The DFT code and BoltzTraP2 26.3.1", "known_error": "In our tests on 28 metals, its plasma frequencies missed the measured ones by 13% in the median and were mostly too high, most of all in the magnets Fe and FeSn, at 1.7 and 2.6 times the measured."}, "notes": ["BoltzTraP2 interpolated the bands from 5166 irreducible k-points. The sums over the Fermi surface are at 300 K, without spin–orbit coupling. The plasma frequency is Drude's, unscreened. All electrons are taken to have one mean free path λ, which isn't calculated. Correlations that make electrons heavier are left out.", "The remaining notes are on the crystal's structure and ground state.", "r²SCAN puts grey tin, the reference for Sn, about 0.1 eV per atom too far below white tin, the metal (against the real difference in Mehl et al., arXiv:2010.07168). So a metal's formation energy can be about 0.1 eV too high for each Sn atom, as our fit to measured intermetallics also finds, with a wide scatter. That changes its energy above the hull only where elemental Sn is a competing phase."], "structure": {"cell": {"a": 3.205, "c": 16.626}, "sites": [["Mg", "2g", 0, 0, 0.0922], ["Mg", "2g", 0, 0, 0.3654], ["Pt", "1c", 0.5, 0.5, 0], ["Sn", "1d", 0.5, 0.5, 0.5], ["Sn", "2h", 0.5, 0.5, 0.2328]], "relaxed_in": "r²SCAN", "starting_structure": "a calculated one from the Alexandria database"}, "values": {"plasma_frequency_eV": 7.89, "rms_fermi_velocity_1e5_m_per_s": 11.7, "resistivity_times_mean_free_path_1e-16_ohm_m2": 10.0, "lowest_plasma_frequency_eV": 5.29, "highest_plasma_frequency_eV": 8.91, "resistivity_times_mean_free_path_along_best_axis_1e-16_ohm_m2": 8.31, "resistivity_times_mean_free_path_along_worst_axis_1e-16_ohm_m2": 16.9}, "ground_state": {"method": "r²SCAN", "program": "dft", "energy_above_hull_meV_per_atom": 137, "magnetic_order": "none"}, "notes_on_the_results": {"notes": ["The plasma frequency is 8.91 eV in the ab plane and 5.29 along c, with a root mean square of 7.89. On their own k-mesh, these sums have 0.37 states per eV and atom at the Fermi level.", "The resistivity times λ is 8.31 × 10⁻¹⁶ Ω m² in the ab plane and 16.9 along c, with a harmonic mean of 10.0."]}, "run_times": {"this_property": ["r²SCAN single point with band energies, 2 runs (8 atoms, 288 k-points): 16 s (bands at 57 k-points) and 22 s (bands at 132 k-points) on 4 vCPUs (AMD EPYC).", "r²SCAN single point with band energies, 11 runs (8 atoms, 288 k-points): from 8 s (bands at 308 k-points) to 40 s (bands at 1,995 k-points) on 16 vCPUs (AMD EPYC), summing to 3.5 min.", "BoltzTraP2, band interpolation and Boltzmann transport, 5 runs (8 atoms, 6 bands): from 11 s (57 irreducible k-points) to 33 s (1,995 irreducible k-points) on 4 vCPUs (AMD EPYC), summing to 84 s.", "BoltzTraP2, band interpolation and Boltzmann transport (8 atoms, 6 bands, 5,166 irreducible k-points): 3.0 min on 32 vCPUs (AMD EPYC).", "Together these used 2.7 vCPU-hours."]}}